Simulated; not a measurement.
{"formula": "WMoSe4", "space_group": "P-6m2", "property": "point defect", "of": {"defect": "Nb on Mo's site"}, "method": {"name": "r²SCAN+rVV10 supercell at one k-point, searched from several starting structures in PBEsol, corrected for its size, and set against HSE06's band edges", "program": "VASP 6.6.1, with our DFT code for the band edges and the permittivity, and pydefect 0.10.1 for the correction", "known_error": "Twenty-four acceptors' levels were 0.26 eV from measured ones on average, and mostly too deep; formation energies were 0.5 eV off for Schottky and Frenkel pairs, nearly all in halides, and a like calculation of neutral oxygen vacancies was 0.8 eV off."}, "notes": ["Charges from +1 to −1 were calculated, in a supercell of 54 atoms whose images lie 9.9 Å apart. There, at one mean-value k-point, away from Γ, VASP relaxed eight defect structures with PBEsol, and then, with r²SCAN+rVV10, the best at each charge that the defect held. A relaxation stops, often at its first step in the second functional, once it is predicted to gain under 4 meV more in the first or 8 meV in the second, and that gain is counted. One that runs out of steps may have up to 50 meV left. The size correction (after Kumagai and Oba) uses a static permittivity of 6.6 to 15.5 by axis.", "Where Nb has a partly filled d or f shell, its levels are less sure, since r²SCAN misplaces such a shell.", "Only the nearest neighbours are listed, so longer bonds may be left out."], "caution": "The crystal's structure or ground state is in some doubt; see the notes after the results.", "values": {"host_band_gap_eV": 1.42, "stable_charges": [0, -1], "transition_levels": [{"charges": "0/-1", "above_valence_band_eV": 0.09, "below_conduction_band_eV": 1.33, "kind": "shallow acceptor"}], "formation_energy_with_fermi_level_at_valence_band_top_eV": {"0": 0.35, "-1": 0.44}, "formation_energy_with_fermi_level_in_mid_gap_eV": -0.27, "growth_for_these_energies": {"favours_the_defect": "most", "chemical_potentials_from_elements_at_0_K_eV": {"Nb": -1.6, "Mo": -0.83}, "in_equilibrium_with": ["solid W₂MoSe₆ from our own calculations", "solid NbSe₂ from the Materials Project"]}}, "structure": {"cell": {"a": 3.302, "c": 13.122}, "sites": [["W", "1a", 0, 0, 0], ["Mo", "1d", "1/3", "2/3", 0.5], ["Se", "2g", 0, 0, 0.3736], ["Se", "2h", "1/3", "2/3", 0.1269]], "relaxed_in": "r²SCAN+rVV10", "starting_structure": "a calculated one from the Alexandria database"}, "ground_state": {"method": "r²SCAN+rVV10", "program": "our DFT code", "energy_above_hull_meV_per_atom": 1, "magnetic_order": "none"}, "notes_on_the_results": {"notes": ["Aligned by the mean electrostatic potential, HSE06's valence-band top lies 0.20 eV below r²SCAN+rVV10's, and its conduction-band bottom 0.20 eV above r²SCAN+rVV10's, whose gap is 1.02 eV with the supercell's settings. These values leave out spin–orbit coupling, which narrows the ground state's gap by 0.06 eV. Unless it is said below, a deep level stays put while those edges move, so its depth changes by that edge's shift.", "The level (0/−1) is shallow: no deeper state of its hole was found by a search that began in PBEsol, and a hydrogen-like model with a calculated band mass of 0.89 free-electron masses binds it by roughly 0.089 eV.", "At a charge of −1, it has 6 Se at 2.57 Å, where Mo had 6 Se at 2.53 Å.", "These energies put the crystal 1 meV per atom above its competing phases of other formulas, which is within the functional's error, so it is taken as level with them, which narrows the chemical potentials' range or fixes them.", "With the Fermi level less than 0.98 eV below the conduction-band bottom its energy is below zero, so it would form until it had pushed the Fermi level back.", "The remaining notes are on the crystal's structure and ground state.", "At its size, the gap in r²SCAN+rVV10 is typically 20 to 40% too narrow, by our tests, and can be under half the real one."]}, "run_times": {"this_property": ["Our DFT code, r²SCAN single point, 2 runs (6 atoms): 7 s (98 k-points) and 10 s (363 k-points) on 4 vCPUs (AMD EPYC).", "Our DFT code, r²SCAN single point with band energies, 3 runs (6 atoms): from 7 s (98 k-points, bands at 70 k-points) to 16 s (98 k-points, bands at 18 k-points) on 4 vCPUs, summing to 30 s.", "Our DFT code, HSE06 single point with band energies (6 atoms, 128 k-points, bands at 2 k-points): 35 s on 16 vCPUs (AMD EPYC).", "Our DFT code, r²SCAN DFPT Γ-point phonons, permittivity and Born charges with their ground state (6 atoms, 300 k-points, further k-points of its own for the field's response): 34 s on 16 vCPUs (AMD EPYC).", "pydefect, finite-size charge corrections, 7 runs: 2 to 3 s each on 4 vCPUs (AMD EPYC), summing to 17 s.", "Its runs, timed or not, include those on the perfect crystal, and any on an element, but not those behind its hull of competing phases."]}}